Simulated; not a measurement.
{"formula": "NiTa2O6", "space_group": "P321", "property": "electronic permittivity and Born charges", "method": {"name": "HSE06 perturbation theory, with the ions held, on the structure from r²SCAN+U (U = 2.4 eV on Ni), in its magnetic order and averaged over that order's domains", "program": "dft", "known_error": "In our tests of HSE06 on 15 magnetic insulators, beside four in which it gave no value or didn't finish, the electronic permittivity was typically 6% from the measured one, and no crystal's mean error was much over 10%, except in two compounds of Eu, whose values were 20 and 51% too high."}, "notes": ["The indices and the reflectance, at normal incidence, hold well below the gap and above the vibrations, and the polarisability is by Clausius and Mossotti's relation. A single permittivity is a mean over directions, and the single index and the reflectance follow from the mean electronic permittivity. The principal indices are listed lowest first, and the birefringence is their spread.", "Tensors have x along a and y in the plane of a and b, and a Born tensor is that of the atom at its site's listed position, with a row for each direction of the field. An element's sites are numbered in the structure's order.", "The structure's stability wasn't tested in HSE06.", "The values leave out spin–orbit coupling.", "The remaining notes are on the crystal's structure and ground state.", "In our tests on oxides of divalent Mn or Ni, the gap in r²SCAN with a U was mostly too narrow, by up to 1.8 eV.", "With spin–orbit coupling a gap in r²SCAN+U is usually too narrow, so it needn't be nearer the real one than the gap without.", "r²SCAN+U can choose the wrong magnetic order, or give one to a crystal that really has none."], "caution": "The crystal's structure or ground state is in some doubt; see the notes after the results.", "values": {"electronic_permittivity": 4.92, "refractive_index": 2.22, "principal_refractive_indices": [2.185, 2.185, 2.284], "birefringence": 0.099, "reflectance_below_the_gap": 0.143, "electronic_polarisability_Å3_per_formula_unit": 13.3, "electronic_permittivity_tensor": [[4.78, 0, 0], [0, 4.78, 0], [0, 0, 5.22]], "born_charges_e": [{"site": "Ni1", "mean": 2.17, "tensor": [[2.21, 0, 0], [0, 2.21, 0], [0, 0, 2.09]]}, {"site": "Ni2", "mean": 2.14, "tensor": [[2.25, 0.09, 0], [-0.09, 2.25, 0], [0, 0, 1.92]]}, {"site": "Ta1", "mean": 7.17, "tensor": [[6.75, 0, 0], [0, 6.65, 0.06], [0, -0.35, 8.12]]}, {"site": "Ta2", "mean": 7.11, "tensor": [[6.44, 0, 0], [0, 7.27, 0.25], [0, -0.47, 7.63]]}, {"site": "O1", "mean": -2.72, "tensor": [[-2.48, 0.62, 1.39], [0.61, -2.7, -1.06], [1.4, -1.4, -2.98]]}, {"site": "O2", "mean": -2.7, "tensor": [[-2.2, -0.66, 1.12], [-0.56, -2.9, 1.19], [1.16, 1.56, -3.01]]}, {"site": "O3", "mean": -2.79, "tensor": [[-2.21, -0.56, -0.91], [-0.4, -3.28, -1.43], [-0.98, -1.67, -2.88]]}]}, "structure": {"cell": {"a": 8.646, "c": 4.571}, "sites": [["Ni", "1a", 0, 0, 0], ["Ni", "2d", "1/3", "2/3", 0.4952], ["Ta", "3e", 0.6376, 0, 0], ["Ta", "3f", 0.3034, 0, 0.5], ["O", "6g", 0.1021, 0.5427, 0.7385], ["O", "6g", 0.1103, 0.8796, 0.7643], ["O", "6g", 0.2118, 0.7793, 0.2572]], "relaxed_in": "r²SCAN+U (U = 2.4 eV on Ni)", "starting_structure": "a calculated one from the Alexandria database"}, "ground_state": {"method": "r²SCAN+U", "program": "dft", "energy_above_hull_meV_per_atom": 0, "magnetic_order": "ferrimagnetic", "kind_of_order_is_decided_in_this_method": false}, "notes_on_the_results": {"notes": ["The remaining notes are on the crystal's structure and ground state.", "The magnetic order is undecided, since the lowest states are too close to rank with confidence.", "The gap depends on the order: in r²SCAN+U and on the same k-points, another state, with opposed spins and no net moment, has a gap that is 0.12 eV wider."]}, "run_times": {"this_property": ["HSE06 single point (27 atoms, 16 k-points, spin-polarised): 70 s on 16 vCPUs (AMD EPYC).", "HSE06 DFPT permittivity and Born charges with their ground state (27 atoms, 16 k-points, spin-polarised): 11 min on 32 vCPUs (AMD EPYC).", "Together these used 6.3 vCPU-hours."]}}